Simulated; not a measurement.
{"formula": "Ni2PdGe", "space_group": "P4/mmm", "property": "relaxed structure and formation energy", "method": {"name": "r²SCAN", "program": "dft", "known_error": "On alloys and other crystals with few anions or none in our tests, it missed measured formation enthalpies by 0.05 eV per atom and volumes by 1.5% on average. Its competing phases and elements may have used any of our builds. Put on one zero, their energies agreed within 0.13 meV per atom in nine of ten, but about one magnetic run in fifty ended in another state."}, "notes": ["A learned potential took the relaxation's first steps, and DFT finished it. No distortion of lower symmetry was looked for, except any that an order of spins or orbitals brings, so the crystal may be unstable against one.", "The hull is built from a list of measured and predicted phases of these elements, in the same method. Most of those were relaxed by a learned potential and then loosely by DFT, which in a few left the potential's cell as it was.", "In our tests the cohesive energies of 22 transition metals missed by 0.4 eV per atom on average, and a compound carries its elements' errors in proportion.", "The states at the Fermi level are averaged over about 0.1 eV.", "Our list of phases has no other structure of this formula, so none was compared."], "values": {"formation_energy_eV_per_atom": -0.215, "energy_above_hull_meV_per_atom": 113, "cohesive_energy_eV_per_atom": 4.54, "band_gap_eV": 0.0, "states_at_fermi_level_per_eV_per_atom": 0.45, "unenhanced_sommerfeld_coefficient_mJ_per_K2_per_mol_of_atoms": 1.05, "density_g_per_cm3": 9.98, "volume_Å3_per_atom": 12.33, "magnetic_order": "none", "dimensions_of_bonding": 3, "is_polar": false, "nearest_neighbours_Å": {"Ni–Ge": 2.59, "Ni–Pd": 2.59}, "neighbours": {"Ni": "4 Pd at 2.59 Å, 4 Ge at 2.59 Å and 4 Ni at 2.61 Å [cuboctahedron]", "Pd": "8 Ni at 2.59 Å and 4 Ge at 2.61 Å [cuboctahedron]", "Ge": "8 Ni at 2.59 Å and 4 Pd at 2.61 Å [cuboctahedron]"}, "shortest_distances_of_other_pairs_Å": {"Pd–Pd": 3.62, "Ge–Ge": 3.62}, "lowest_mixture_of_other_formulas": [{"formula": "NiPdGe", "space_group": "P4/nmm", "share_of_atoms": 0.75, "formation_energy_eV_per_atom": -0.437, "structure_is_from": "the Materials Project"}, {"formula": "Ni", "share_of_atoms": 0.25}], "energy_above_that_mixture_meV_per_atom": 113}, "structure": {"cell": {"a": 3.689, "c": 3.624}, "sites": [["Ni", "2e", 0, 0.5, 0.5], ["Pd", "1a", 0, 0, 0], ["Ge", "1c", 0.5, 0.5, 0]], "relaxed_in": "r²SCAN", "before_relaxation": {"source": "a calculated one from the Alexandria database", "space_group": "P4/mmm", "cell": {"a": 3.73, "c": 3.674}, "sites": [["Ni", "2e", 0, 0.5, 0.5], ["Pd", "1a", 0, 0, 0], ["Ge", "1c", 0.5, 0.5, 0]]}}, "notes_on_the_results": {"notes": ["The formation energy is relative to ferromagnetic fcc Ni, fcc Pd (ferromagnetic in r²SCAN, unlike the real metal; the moments lower that metal by about 10 meV per Pd atom) and diamond Ge.", "No lower state came from starting with parallel or opposed spins."]}, "run_times": {"relaxation_and_ground_state": ["The learned potential PET-OMat, first guess at the structure, which DFT may not use (4 atoms): 8 s on 4 vCPUs (AMD EPYC).", "r²SCAN single point, 12 runs: from 6 s (4 atoms, 768 k-points, light settings) to 35 s (8 atoms, 320 k-points, spin-polarised, light settings) on 4 vCPUs (Intel Xeon), summing to 3.1 min.", "r²SCAN relaxation (4 atoms, 686 k-points, 5 steps): 15 s on 4 vCPUs (Intel Xeon).", "r²SCAN relaxation (4 atoms, 4,312 k-points, 5 steps): 11 s on 16 vCPUs (Intel Xeon).", "r²SCAN single point with band energies (4 atoms, 864 k-points, bands at 378 k-points): 12 s on 4 vCPUs (Intel Xeon).", "Together these used 18 vCPU-minutes."]}}